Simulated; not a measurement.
{"formula": "Sr2TiO4", "space_group": "I4/mmm", "property": "vacancy", "of": {"defect": "Sr vacancy", "charge": 0}, "method": {"name": "r²SCAN supercell, relaxed in a fixed cell", "program": "dft", "known_error": "In 25 pure metals the vacancy's energy was 0.3 eV from the measured one on average and up to 1.1 eV off, and five vacancies other than O's in compounds with a gap were 0.2 to 1.1 eV too low; no alloy or metallic compound was checked, and of magnetic compounds only two oxides, whose O vacancies were 0.3 and 0.9 eV too high."}, "notes": ["It is in a supercell of 63 atoms that repeats every 10.4 Å.", "In the compound the chemical potential of Sr is at most its element's, and wherever it is lower, the vacancy costs less by as much.", "Only the neutral defect was calculated, though in a crystal with a gap a charged one may cost less.", "The remaining notes are on the crystal's structure and ground state.", "The gap in r²SCAN is typically 20 to 30% too narrow, by our tests."], "caution": "Some of these results are doubtful; see the notes after them.", "structure": {"cell": {"a": 3.889, "c": 12.584}, "sites": [["Sr", "4e", 0, 0, 0.3547], ["Ti", "2a", 0, 0, 0], ["O", "4c", 0, 0.5, 0], ["O", "4e", 0, 0, 0.1579]], "relaxed_in": "r²SCAN", "starting_structure": "a measured one from the Crystallography Open Database"}, "values": {"formation_energy_with_its_atom_put_in_its_element_eV": 8.87, "element_as": "fcc Sr (space group Fm-3m, ferromagnetic in r²SCAN, unlike the real metal; the moments lower that metal by about 8 meV per Sr atom)", "change_of_net_moment_muB": 0.0}, "ground_state": {"method": "r²SCAN", "program": "dft", "energy_above_hull_meV_per_atom": 0, "magnetic_order": "none"}, "notes_on_the_results": {"notes": ["With no atom moved, it would take 10.28 eV in a run without spin, and perhaps far less with spin.", "Relaxing moves the nearest atoms: 9 O by between 0.72 Å inwards and 0.22 Å outwards. That counts only the distance from the site, and the whole move is up to 2.29 Å. The distances that shorten by 0.4 Å or more, to under 3.6 Å, are 2 O–Sr from 4.61 to 2.93 Å, 1 O–O from 3.60 to 1.49 Å, 1 O–Ti from 5.11 to 3.00 Å and 2 O–O from 4.72 to 3.02 Å.", "The crystal's gap in r²SCAN is 2.43 eV, and the vacancy leaves 4.0 electrons in it, about 0.6 eV above the valence band.", "One O lies 6.1 Å away, about as far as the supercell reaches, yet its bond to one Ti, which is 4.5 Å from the defect, goes from 1.99 to 1.80 Å. So the distortion may be that of the defect and its copies together, and a lone one's may differ. A learned potential (PET-OMat) gave DFT its first guess, and found no other low minimum by pushing the atoms around this vacancy. Four further starting structures for DFT had a new bond between two of the vacancy's anions. One of those gave the lowest form. Also relaxed: the same site from its first guess, 0.09 eV higher (its largest move is O's 0.23 Å); the same site from a starting structure with bonded anions, 0.46 eV higher (its largest move is O's 1.07 Å and its shortest new contact is O–O at 1.49 Å); the same site from a starting structure with bonded anions, 1.27 eV higher (its largest move is O's 0.74 Å and its shortest new contact is O–O at 1.50 Å); the same site from a starting structure with bonded anions, 2.98 eV higher.", "The remaining notes are on the crystal's structure and ground state.", "Learned potentials relaxed some other structures of this formula and put them higher, and DFT didn't calculate them, so one may still be lower."]}, "run_times": {"this_property": ["The learned potential PET-OMat, relaxations of a supercell with a vacancy (62 atoms, 1 defect position): 40 s on 16 vCPUs (AMD EPYC).", "r²SCAN relaxation in a fixed cell, 7 runs (2×2×2 k-mesh): from 12 s (62 atoms, 5 steps) to 49 s (62 atoms, 9 steps) on 16 vCPUs (AMD EPYC), summing to 4.0 min.", "r²SCAN single point, 12 runs (62 atoms): from 21 s to 38 s (both of those: 2×2×2 k-mesh, spin-polarised) on 16 vCPUs, summing to 5.5 min.", "r²SCAN single point, 3 runs: from 4 s (7 atoms, 72 k-points) to 43 s (62 atoms, 2×2×2 k-mesh) on 4 vCPUs, summing to 53 s.", "Together these used 2.8 vCPU-hours.", "Its runs, timed or not, include those on the perfect crystal, but not any shared ones behind its element's energy."]}}